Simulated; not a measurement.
{"formula": "TiGe2", "space_group": "Fddd", "property": "core-level shift in X-ray photoemission", "of": {"line": "Ge 3d", "reference": "germanium, in space group 227"}, "method": {"name": "r²SCAN without spin–orbit coupling, with a core electron lifted to the Fermi level on one atom in a supercell of 24 atoms, and the valence electrons relaxed (ΔSCF). Our own script subtracts the reference crystal's result", "program": "VASP 6.6.1, with our DFT code and pydefect 0.10.1 for a charged supercell's images", "known_error": "In our tests on 43 lines of metals it missed the measured shifts by 0.3 eV on average, and Pd's and Pt's in intermetallics were about 0.6 too high."}, "notes": ["The reference is counted from its valence band's top, so the shift is higher than it would be from its Fermi level, by up to its gap. The reference's hole is corrected for its periodic images, and that is subtracted with it.", "A positive shift is a higher binding energy than the reference's. The initial-state part is from the level's depth in the ground state, and the screening part is positive where the hole is screened less well than in the reference. Satellites, vibrations and surfaces are left out.", "The level's depth is from the crystal's own cell, and the screening part from two runs of the supercell with the same settings, with the hole and without. There the hole's atom is a species of its own, and the others may have softer PAW files.", "The reference was calculated at its measured structure.", "The remaining notes are on the crystal's structure and ground state.", "A real form can lie above another if it is made at high pressure or temperature. DFT can also misrank two forms, as r²SCAN puts rutile above anatase, and hcp Co above bcc."], "caution": "The crystal's structure or ground state is in some doubt; see the notes after the results.", "values": {"binding_energy_from_the_fermi_level_eV": 28.75, "binding_energy_shift_eV": -0.61, "initial_state_part_eV": -0.26, "screening_part_eV": -0.35, "counted_from": "the Fermi level", "reference_counted_from": "the valence band's top"}, "structure": {"origin_choice": 2, "cell": {"a": 5.031, "b": 8.618, "c": 8.755}, "sites": [["Ti", "8a", 0.125, 0.125, 0.125], ["Ge", "16f", 0.125, 0.4572, 0.125]], "relaxed_in": "r²SCAN", "starting_structure": "a calculated one from the Materials Project"}, "ground_state": {"method": "r²SCAN", "program": "our DFT code", "energy_above_hull_meV_per_atom": 48, "magnetic_order": "none"}, "notes_on_the_results": {"notes": ["The remaining notes are on the crystal's structure and ground state.", "Another structure of this formula, one built by analogy with a form of HfGe₂, in space group Cmcm, lies 10 meV per atom below the crystal."]}, "run_times": {"this_property": ["Our DFT code, r²SCAN DFPT permittivity and Born charges with their ground state (2 atoms, 9×9×9 k-mesh, 9×9×9 k-mesh for the density and further k-points of its own for the field's response): 6 s on 4 vCPUs (AMD EPYC).", "pydefect, image-charge correction: 3 s on 4 vCPUs (AMD EPYC).", "Its runs, timed or not, include those on its reference."]}}